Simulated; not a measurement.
{"material": "amorphous La₀.₇Al₀.₃O₁.₅ on SiGe", "family": "amorphous insulators on silicon, germanium and other cubic channels", "design": {"channel": "SiGe", "host": "La", "guest": "Al", "share": 0.3, "nitrogen": 0}, "what": "one cell of amorphous La₀.₇Al₀.₃O₁.₅", "formula": "Al12La28O60", "method": "Quenched from the melt with the learned potential PET-MAD, which also gave the vibrations, and relaxed with its cell in r²SCAN (our DFT code). The gap with vibrations is from one snapshot, so its difference from the gap at rest is noisy. A gap is at Γ. It passes over one filled level for every 20 anions, and up to as many empty ones that are spread over fewer than ten atoms. The optical permittivity is from r²SCAN in VASP.", "check_against_measurements": {"summary": "This method failed its check, against internal photoemission from one group on 12 channels and photoemission from seven groups on silicon. Between channels, a change in the insulator's conduction edge over the channel's valence edge was 0.68 eV off (root mean square), where 0.5 was allowed and predicting no change gives 0.70. A change of insulator was 0.69 eV off for electrons, against 0.64, and 0.87 for holes, against 0.92. Without silica, both were about twice as far off as predicting no change. Against internal photoemission, the conduction edges of insulators other than silica lay 0.5 eV too low on silicon, on average, and 0.5 eV too high on germanium. Barriers for holes were 0.7 eV too high on average, and Al₂O₃'s and HfO₂'s on silicon 0.9 to 2.3 eV too high. Nine of the alloy channels weren't compared, SiGe among them. The channel's gap, which the barrier for electrons subtracts, is unchecked, as are the density, the permittivity and the bonds.", "properties": {}}, "caveats": ["By our own rule, a cell is partly crystallised if its cations' strongest Bragg peak is over half a perfect crystal's. Glassy ones have 0.15 to 0.4 of it, and some lie between.", "The hybrid's gaps of these glasses can miss those of real films by about 2 eV either way. Silica's is 9.9 eV against a measured 8.9 (Afanas'ev and Stesmans, 2000)."], "quench_ps": 13.8, "partly_crystallised": false, "density_g_cm3": 5.344, "optical_permittivity_zz": 3.761, "gap_ev": {"r2scan": 4.074, "hse06": 5.131, "dielectric_dependent_pbe0": 6.011, "dielectric_dependent_pbe0_with_vibrations": 5.779}, "cations": {"Al": {"anions_around": 4.0, "median_bond_angstrom": 1.765}, "La": {"anions_around": 6.5, "median_bond_angstrom": 2.48}}, "largest_force_left_ev_angstrom": 0.048, "structure_from_learned_potential": {"lattice_angstrom": [[11.682, 0.0, 0.0], [0.0, 11.682, 0.0], [0.0, 0.0, 11.682]], "sites_fractional": [["O", 0.2015, 0.0318, 0.2938], ["Al", 0.6042, 0.9926, 0.2933], ["La", 0.4465, 0.9212, 0.7754], ["Al", 0.711, 0.1973, 0.4139], ["O", 0.7239, 0.1175, 0.8113], ["O", 0.4112, 0.7089, 0.0882], ["O", 0.2795, 0.2783, 0.623], ["Al", 0.0676, 0.4444, 0.267], ["Al", 0.7199, 0.0741, 0.954], ["La", 0.39, 0.4403, 0.7402], ["O", 0.9018, 0.9144, 0.3852], ["O", 0.9505, 0.4761, 0.1783], ["La", 0.315, 0.9652, 0.4614], ["La", 0.9034, 0.3742, 0.4538], ["O", 0.3338, 0.7358, 0.842], ["O", 0.1396, 0.8212, 0.5254], ["O", 0.9627, 0.9309, 0.8687], ["O", 0.5865, 0.3762, 0.8058], ["La", 0.529, 0.3578, 0.2926], ["O", 0.8541, 0.1864, 0.3724], ["La", 0.7512, 0.5538, 0.2513], ["Al", 0.8557, 0.87, 0.2475], ["O", 0.7238, 0.6051, 0.744], ["O", 0.3962, 0.8367, 0.5912], ["O", 0.4039, 0.3317, 0.1412], ["La", 0.5154, 0.7346, 0.4657], ["O", 0.2387, 0.9409, 0.8027], ["La", 0.2575, 0.6993, 0.6299], ["O", 0.9015, 0.3795, 0.9018], ["La", 0.0156, 0.086, 0.4032], ["O", 0.4929, 0.9666, 0.1941], ["O", 0.6352, 0.8248, 0.6899], ["La", 0.7602, 0.9473, 0.5472], ["O", 0.1634, 0.8235, 0.0115], ["O", 0.7176, 0.9196, 0.221], ["O", 0.3498, 0.2808, 0.3907], ["O", 0.0493, 0.5158, 0.4016], ["La", 0.277, 0.8843, 0.1614], ["O", 0.4418, 0.113, 0.8272], ["O", 0.5638, 0.7013, 0.8877], ["O", 0.2121, 0.4589, 0.2328], ["La", 0.2542, 0.4371, 0.0277], ["La", 0.0619, 0.9379, 0.6813], ["O", 0.924, 0.0598, 0.5973], ["La", 0.246, 0.2146, 0.2194], ["O", 0.0927, 0.1643, 0.759], ["Al", 0.2007, 0.8073, 0.8701], ["O", 0.8214, 0.3636, 0.637], ["O", 0.1986, 0.5089, 0.6771], ["Al", 0.4237, 0.668, 0.9431], ["O", 0.6012, 0.9104, 0.4213], ["O", 0.8068, 0.5689, 0.4588], ["La", 0.0272, 0.5368, 0.8057], ["O", 0.8963, 0.8103, 0.6205], ["O", 0.0618, 0.2938, 0.2971], ["O", 0.1161, 0.556, 0.9672], ["O", 0.3271, 0.3174, 0.8843], ["O", 0.9421, 0.9004, 0.1264], ["O", 0.6613, 0.398, 0.1056], ["La", 0.6679, 0.475, 0.5872], ["O", 0.7514, 0.9235, 0.9654], ["O", 0.8967, 0.6429, 0.9097], ["O", 0.1637, 0.7226, 0.2262], ["O", 0.1058, 0.7367, 0.7732], ["O", 0.5055, 0.6097, 0.6498], ["La", 0.6077, 0.8062, 0.08], ["La", 0.5753, 0.1906, 0.6992], ["La", 0.5224, 0.3049, 0.9834], ["La", 0.0215, 0.6956, 0.092], ["O", 0.5987, 0.1195, 0.0299], ["Al", 0.3929, 0.2387, 0.5283], ["La", 0.733, 0.5152, 0.9325], ["O", 0.3208, 0.5894, 0.4673], ["Al", 0.1499, 0.2009, 0.626], ["O", 0.6974, 0.1383, 0.5514], ["Al", 0.4754, 0.0364, 0.0597], ["O", 0.4768, 0.9163, 0.9712], ["O", 0.8797, 0.7197, 0.2632], ["Al", 0.5968, 0.6865, 0.7408], ["La", 0.2118, 0.4283, 0.4863], ["O", 0.6959, 0.3505, 0.4072], ["La", 0.3319, 0.6236, 0.2685], ["O", 0.052, 0.29, 0.5563], ["O", 0.6096, 0.1424, 0.3185], ["O", 0.3758, 0.8056, 0.3412], ["O", 0.335, 0.0896, 0.0724], ["O", 0.433, 0.1005, 0.5623], ["O", 0.8599, 0.1137, 0.0089], ["La", 0.97, 0.716, 0.4479], ["O", 0.4124, 0.5199, 0.9306], ["O", 0.5506, 0.5633, 0.3266], ["O", 0.4953, 0.3422, 0.5746], ["La", 0.8911, 0.2098, 0.7343], ["La", 0.8253, 0.792, 0.8058], ["Al", 0.9012, 0.9665, 0.9997], ["O", 0.7192, 0.6444, 0.084], ["La", 0.2456, 0.1379, 0.8928], ["O", 0.135, 0.2623, 0.0454], ["O", 0.1651, 0.0739, 0.5474], ["La", 0.9417, 0.294, 0.0705]]}, "structure_after_r2scan": {"lattice_angstrom": [[11.804, -0.267, 0.166], [-0.267, 11.742, -0.386], [0.166, -0.386, 11.618]], "sites_fractional": [["O", 0.2081, 0.0356, 0.2917], ["Al", 0.6069, 0.9853, 0.2989], ["La", 0.4414, 0.9102, 0.7857], ["Al", 0.7236, 0.1996, 0.4126], ["O", 0.7235, 0.1039, 0.7952], ["O", 0.3989, 0.7062, 0.0879], ["O", 0.2829, 0.2845, 0.618], ["Al", 0.0732, 0.4463, 0.2769], ["Al", 0.7235, 0.0618, 0.9368], ["La", 0.3955, 0.4401, 0.7386], ["O", 0.8959, 0.9174, 0.3821], ["O", 0.948, 0.4553, 0.2011], ["La", 0.3076, 0.9618, 0.4649], ["La", 0.9121, 0.3832, 0.4581], ["O", 0.3073, 0.7412, 0.8384], ["O", 0.1377, 0.8278, 0.5252], ["O", 0.9733, 0.9278, 0.8727], ["O", 0.5872, 0.3661, 0.819], ["La", 0.54, 0.3573, 0.2928], ["O", 0.8675, 0.1943, 0.3719], ["La", 0.7513, 0.5528, 0.2456], ["Al", 0.8497, 0.8664, 0.244], ["O", 0.7137, 0.6139, 0.7598], ["O", 0.3857, 0.8376, 0.5971], ["O", 0.4097, 0.3554, 0.1458], ["La", 0.5145, 0.738, 0.4783], ["O", 0.2259, 0.9412, 0.8005], ["La", 0.2413, 0.7005, 0.628], ["O", 0.899, 0.3635, 0.895], ["La", 0.0183, 0.0871, 0.4021], ["O", 0.4955, 0.9664, 0.1991], ["O", 0.6274, 0.8203, 0.6714], ["La", 0.7598, 0.9504, 0.5577], ["O", 0.154, 0.8258, 0.0141], ["O", 0.7113, 0.9032, 0.2189], ["O", 0.3595, 0.2891, 0.3885], ["O", 0.0605, 0.5284, 0.4131], ["La", 0.2814, 0.8783, 0.1603], ["O", 0.4419, 0.1042, 0.8218], ["O", 0.5336, 0.7315, 0.8758], ["O", 0.212, 0.4617, 0.2294], ["La", 0.2615, 0.4387, 0.0271], ["La", 0.0583, 0.9518, 0.6794], ["O", 0.9278, 0.064, 0.5948], ["La", 0.2516, 0.2211, 0.2211], ["O", 0.096, 0.1711, 0.7671], ["Al", 0.1777, 0.8143, 0.8673], ["O", 0.8297, 0.3926, 0.646], ["O", 0.2053, 0.5091, 0.6806], ["Al", 0.3988, 0.6848, 0.9356], ["O", 0.6075, 0.9112, 0.4274], ["O", 0.8167, 0.5732, 0.4544], ["La", 0.0343, 0.5142, 0.8055], ["O", 0.8961, 0.8155, 0.6145], ["O", 0.0835, 0.305, 0.3284], ["O", 0.1066, 0.5313, 0.9777], ["O", 0.3361, 0.312, 0.8847], ["O", 0.9336, 0.9014, 0.1228], ["O", 0.6667, 0.3908, 0.106], ["La", 0.6738, 0.4833, 0.5788], ["O", 0.7525, 0.9127, 0.9504], ["O", 0.9015, 0.6224, 0.9119], ["O", 0.1654, 0.7193, 0.2236], ["O", 0.0822, 0.731, 0.7737], ["O", 0.5113, 0.6035, 0.647], ["La", 0.6028, 0.8007, 0.0705], ["La", 0.5713, 0.1868, 0.6927], ["La", 0.516, 0.2822, 0.9876], ["La", 0.0241, 0.6921, 0.0896], ["O", 0.6024, 0.1008, 0.0175], ["Al", 0.3969, 0.243, 0.5221], ["La", 0.7327, 0.4969, 0.9259], ["O", 0.3232, 0.5921, 0.4681], ["Al", 0.1492, 0.2113, 0.6334], ["O", 0.7145, 0.1532, 0.5544], ["Al", 0.4775, 0.0329, 0.0693], ["O", 0.4333, 0.9104, 0.9881], ["O", 0.8795, 0.7189, 0.2522], ["Al", 0.5945, 0.6931, 0.7408], ["La", 0.2148, 0.4243, 0.4858], ["O", 0.7074, 0.3507, 0.4073], ["La", 0.3308, 0.6263, 0.2709], ["O", 0.0495, 0.3005, 0.5801], ["O", 0.624, 0.1348, 0.3208], ["O", 0.3794, 0.8073, 0.3433], ["O", 0.3629, 0.1223, 0.0745], ["O", 0.4328, 0.1069, 0.5462], ["O", 0.8558, 0.1089, 0.0036], ["La", 0.9703, 0.7219, 0.4394], ["O", 0.3914, 0.538, 0.9126], ["O", 0.5668, 0.5573, 0.3422], ["O", 0.5061, 0.3399, 0.5754], ["La", 0.8842, 0.2227, 0.7207], ["La", 0.8552, 0.7688, 0.802], ["Al", 0.8969, 0.9638, 0.9989], ["O", 0.6993, 0.639, 0.0763], ["La", 0.2455, 0.1346, 0.8957], ["O", 0.1391, 0.2536, 0.051], ["O", 0.1622, 0.0844, 0.5458], ["La", 0.947, 0.2909, 0.0604]]}, "run_times": ["r²SCAN and HSE06 on the channel's crystal in our DFT code (8 atoms): 40 s on 16 vCPUs (AMD EPYC).", "melt, quench and vibrations of the glass with PET-MAD, 6 runs (100 atoms): 1,392 to 1,941 s each on 4 vCPUs (AMD EPYC).", "r²SCAN relaxation of the glass in our DFT code, 6 runs (100 atoms): 110 to 1,092 s each on 16 vCPUs (AMD EPYC, Intel Xeon).", "levels of the glass in our DFT code, once with HSE06 and twice with dielectric-dependent PBE0, 6 runs (100 atoms): 223 to 820 s each on 16 vCPUs (AMD EPYC, Intel Xeon).", "melt and quench of the insulator on the channel with PET-MAD, 10 runs (219 atoms): 545 to 1,950 s each on 16 vCPUs (AMD EPYC, Intel Xeon).", "r²SCAN relaxation of the stack in our DFT code, 10 runs (219 atoms): 144 to 429 s each on 16 vCPUs (AMD EPYC, Intel Xeon)."]}